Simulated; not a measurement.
{"formula": "YFe3Si2", "space_group": "P6_3/mmc", "property": "plasma frequency and Fermi velocity", "method": {"name": "r²SCAN", "program": "The DFT code and BoltzTraP2 26.3.1", "known_error": "In our tests on 28 metals, its plasma frequencies missed the measured ones by 13% in the median and were mostly too high, most of all in the magnets Fe and FeSn, at 1.7 and 2.6 times the measured."}, "notes": ["BoltzTraP2 interpolated the bands from 224 irreducible k-points. The sums over the Fermi surface are at 300 K, without spin–orbit coupling. The plasma frequency is Drude's, unscreened. All electrons are taken to have one mean free path λ, which isn't calculated. Correlations that make electrons heavier are left out.", "These are the figures of the magnetic order that is given, and can change much with that order.", "The remaining notes are on the crystal's structure and ground state.", "r²SCAN can give a metal moments that are too large, or that the real one lacks, and can choose the wrong order."], "values": {"plasma_frequency_eV": 4.0, "rms_fermi_velocity_1e5_m_per_s": 4.54, "resistivity_times_mean_free_path_1e-16_ohm_m2": 15.4, "lowest_plasma_frequency_eV": 2.66, "highest_plasma_frequency_eV": 4.52, "resistivity_times_mean_free_path_along_best_axis_1e-16_ohm_m2": 12.3, "resistivity_times_mean_free_path_along_worst_axis_1e-16_ohm_m2": 31.5, "spin_polarisation_of_current_percent": 60}, "structure": {"cell": {"a": 3.954, "c": 13.267}, "sites": [["Y", "2b", 0, 0, 0.25], ["Fe", "2a", 0, 0, 0], ["Fe", "4f", "1/3", "2/3", 0.0703], ["Si", "4f", "1/3", "2/3", 0.6059]], "relaxed_in": "r²SCAN", "starting_structure": "a calculated one from the Alexandria database"}, "ground_state": {"method": "r²SCAN", "program": "dft", "energy_above_hull_meV_per_atom": 0, "magnetic_order": "ferromagnetic"}, "notes_on_the_results": {"notes": ["The plasma frequency is 4.52 eV in the ab plane and 2.66 along c, with a root mean square of 4.00.", "The resistivity times λ is 12.3 × 10⁻¹⁶ Ω m² in the ab plane and 31.5 along c, with a harmonic mean of 15.4.", "The mean plasma frequency is 3.58 eV for the majority spin and 1.79 eV for the minority spin, which add in squares. In these sums the two spins have 0.22 and 0.23 states per eV and atom, with root-mean-square velocities of 5.82 and 2.83 × 10⁵ m/s. With one relaxation time, the current's spin polarisation is 60%, in favour of the majority spin."]}, "run_times": {"this_property": ["r²SCAN single point with band energies, 5 runs (12 atoms, 676 k-points, spin-polarised): from 21 s (bands at 57 k-points) to 36 s (bands at 320 k-points) on 16 vCPUs (AMD EPYC), summing to 2.3 min.", "BoltzTraP2, band interpolation and Boltzmann transport, 3 runs (12 atoms): from 10 s (19 bands, 99 irreducible k-points) to 11 s (19 bands, 224 irreducible k-points) on 4 vCPUs (AMD EPYC), summing to 32 s.", "Together these used 39 vCPU-minutes."]}}